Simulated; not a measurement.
{"formula": "CuInZrSe3", "space_group": "Cmcm", "property": "point defect", "of": {"defect": "N on Se's site", "site": ["Se", "8f", 0, 0.3716, 0.0532]}, "method": {"name": "DD-RSH-CAM supercell at one k-point, with the atoms held where r²SCAN left them after a search in PBEsol, and corrected for its size", "program": "VASP 6.6.1, with our DFT code for the band gap and the permittivities, and pydefect 0.10.1 for the correction", "known_error": "Four deep acceptors' levels were 0.4 to 1.2 eV deeper than measured."}, "notes": ["Only the nearest neighbours are listed, so longer bonds may be left out.", "A shallow level's depth isn't the hybrid's own, since the model takes its mass and permittivity from the study in r²SCAN.", "The remaining notes are on the crystal's structure and ground state.", "r²SCAN puts Cu's and Ag's filled d levels too high, so such a compound's gap is typically 0.6 to 1.1 eV too narrow, and can close."], "caution": "Some of these results are doubtful; see the notes after them.", "values": {"host_band_gap_eV": 0.7, "stable_charges": [0, -1], "transition_levels": [{"charges": "0/-1", "above_valence_band_eV": 0.0, "below_conduction_band_eV": 0.7, "kind": "shallow acceptor"}]}, "structure": {"cell": {"a": 3.845, "b": 14.425, "c": 10.137}, "sites": [["Cu", "4c", 0, 0.4647, 0.25], ["In", "4c", 0, 0.749, 0.25], ["Zr", "4a", 0, 0, 0], ["Se", "4c", 0, 0.0691, 0.25], ["Se", "8f", 0, 0.3716, 0.0532]], "relaxed_in": "r²SCAN", "starting_structure": "a calculated one from the Alexandria database"}, "ground_state": {"method": "r²SCAN", "program": "our DFT code", "energy_above_hull_meV_per_atom": 51, "magnetic_order": "none"}, "notes_on_the_results": {"notes": ["Those differ slightly, which adds to the error of any difference between the runs, and can by itself fail a check.", "Charges from +1 to −1 were calculated, in a supercell of 60 atoms whose images lie 10.1 Å apart. There, at one mean-value k-point, away from Γ, VASP relaxed nine defect structures with PBEsol, and then, with r²SCAN, the best at each charge that the defect held. A relaxation stops, often at its first step in the second functional, once it is predicted to gain under 4 meV more in the first or 8 meV in the second, and that gain is counted. One that runs out of steps may have up to 50 meV left. The size correction (after Kumagai and Oba) uses a static permittivity of 40 to 75 by axis, from our DFT code's perturbation theory with r²SCAN. That functional gives this crystal a direct gap of only 0.44 eV, so the permittivity is a rough one, from a coarse k-mesh that avoids the points of high symmetry. Of two sites it is on the one that is lowest at a charge of −1, by 0.37 eV in PBEsol. Its other charges were started only there, and on another site its levels may differ.", "VASP then ran DD-RSH-CAM on two of the defect's structures and on the perfect cell, with the atoms held. Those are the states that were stable in r²SCAN or might become so, and the hybrid hasn't tested any other charge. The valence-band top is the perfect cell's highest level, moved by r²SCAN's step from its k-point to the true top, and the gap of 0.7 eV is DD-RSH-CAM's by our DFT code. DD-RSH-CAM's share of exact exchange falls from 100% at short range to 7% at long range, which is the inverse of the crystal's electronic permittivity, and is half way between at 0.4 Å. Where a band edge is made of d levels whose shell isn't full, DD-RSH-CAM's gap can be far too wide: by 1 to 3 eV in the monoxides from MnO to NiO (Liu et al., 2020, J. Phys.: Condens. Matter 32, 015502). In our tests it is 0.7 eV too wide in TiO₂, whose shell is empty, and in LiCoO₂, whose cobalt has no moment, it is 6.5 eV where HSE06 gives 4.2. In our tests DD-RSH-CAM gives Cu₂O its measured gap, but makes those of CuCl, CuBr and CuI 0.5 to 0.8 eV too wide.", "As the Fermi level rises through the gap, the defect's charge goes from 0 to −1. (0/−1) is shallow: no deeper state of its hole was found, and a hydrogen-like model with a calculated band mass of 0.28 free-electron masses binds it by under 0.01 eV. No positive state was found to be stable in the gap.", "Counting from the valence-band top, the study from r²SCAN's energies, in HSE06's gap of 0.8 eV, has (0/−1) shallow, under 0.01 eV from the valence-band top by a hydrogen-like model.", "At a charge of −1, it has 2 Zr at 1.98 Å and 1 Cu at 2.01 Å, where Se had 1 Cu at 2.40 Å and 2 Zr at 2.72 Å, and lies 0.8 Å off the site.", "In DD-RSH-CAM some of the charge is in a band at a charge of 0, so that state is left out.", "At a charge of −1, DD-RSH-CAM leaves a force of 0.8 eV/Å, net of any in the perfect cell, on an atom, so that state might gain up to some tenths of an eV by relaxing.", "These further numbers aren't settled. A state at a charge of 0 isn't counted, since some of the charge is in a band. If it is counted, then by DD-RSH-CAM's own states, at 0 and −1, (0/−1) lies 0.09 eV inside the valence band. The energy of so spread a hole depends on the cell. At its one k-point, the perfect crystal's highest filled level lies 0.22 eV below the valence-band top, and the hole gains up to 0.12 eV by exchange with itself."]}, "run_times": {"this_property": ["Our DFT code, r²SCAN DFPT permittivity and Born charges with their ground state (12 atoms, 144 k-points, further k-points of its own for the field's response): 75 s on 16 vCPUs (AMD EPYC).", "Our DFT code, RPA@r²SCAN dielectric matrix at one q-point with its ground state (12 atoms, 3 k-points, 1,173 empty bands, 150 eV screening cutoff): 25 s on 16 vCPUs (AMD EPYC).", "Our DFT code, DD-RSH-CAM single point, 2 runs (12 atoms, 81 k-points): 1.9 to 3.2 min each on 16 vCPUs.", "Our DFT code, DD-RSH-CAM's screened stand-in single point with band energies (12 atoms, 81 k-points, bands at 4 k-points): 3.6 min on 16 vCPUs (AMD EPYC).", "Our DFT code, r²SCAN single point, 2 runs (12 atoms): 12 s (48 k-points) and 21 s (144 k-points) on 4 vCPUs (AMD EPYC).", "Our DFT code, HSE06 single point with band energies (12 atoms, 81 k-points, bands at 4 k-points): 4.2 min on 16 vCPUs (AMD EPYC).", "Our DFT code, HSE06 single point (12 atoms, 81 k-points): 1.8 min on 16 vCPUs (AMD EPYC).", "Our DFT code, r²SCAN single point with band energies (12 atoms, 80 k-points, bands at 4 k-points): 17 s on 4 vCPUs (AMD EPYC).", "Our DFT code, r²SCAN DFPT permittivity and Born charges with their ground state (12 atoms, 48 k-points): 4.4 min on 16 vCPUs (AMD EPYC).", "Our DFT code, r²SCAN DFPT Γ-point phonons with their ground state (12 atoms, 48 k-points): 22 min on 16 vCPUs (AMD EPYC).", "pydefect, finite-size charge corrections, 9 runs: 2 to 3 s each on 4 vCPUs, summing to 25 s.", "Its runs, timed or not, include those on the perfect crystal, and the semilocal search for the defect's structures."]}}